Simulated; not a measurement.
{"formula": "BaCu(PO4)Cl", "space_group": "P2_12_12_1", "property": "Bader charges", "method": {"name": "r²SCAN+U (U = 3 eV on Cu), with Bader's analysis of the density", "program": "our DFT code", "known_error": "In our tests on over 100 crystals, our DFT code's and VASP's mean charges of an element differed by 0.01 e in the median, and by about 0.3 e at most, in perchlorates, where our DFT code's match a calculation with all the electrons."}, "notes": ["A Bader charge is not an oxidation state: in a salt it's usually smaller, and in an alloy it also counts how the atoms share the space.", "Our own script averages the atoms' charges, and gives any maximum of the density on a bond between two like atoms of a non-metal or metalloid to those atoms.", "The remaining notes are on the crystal's structure and ground state.", "In our tests on ten oxides and oxychlorides of divalent Cu, the gap in r²SCAN with a U missed measured ones by 0.4 eV on average, and was from 1.0 too narrow to 0.4 too wide.", "r²SCAN+U can choose the wrong magnetic order, or give one to a crystal that really has none."], "structure": {"cell": {"a": 7.293, "b": 7.884, "c": 8.691}, "sites": [["Ba", "4a", 0.1271, 0.0138, 0.2067], ["Cu", "4a", 0.1346, 0.4904, 0.6787], ["P", "4a", 0.1269, 0.6857, 0.9193], ["O", "4a", 0.0259, 0.0807, 0.6566], ["O", "4a", 0.0794, 0.8771, 0.9157], ["O", "4a", 0.1627, 0.6391, 0.0883], ["O", "4a", 0.2058, 0.3491, 0.3135], ["Cl", "4a", 0.1659, 0.7336, 0.465]], "relaxed_in": "r²SCAN+U (U = 3 eV on Cu)", "starting_structure": "a calculated one from the Materials Project"}, "values": {"mean_charges_e": {"Ba": 1.68, "Cu": 1.26, "P": 3.86, "O": -1.51, "Cl": -0.78}, "mean_basin_volumes_Å3": {"Ba": 23.6, "Cu": 10.8, "P": 2.8, "O": 14.6, "Cl": 29.4}}, "ground_state": {"method": "r²SCAN+U", "program": "our DFT code", "energy_above_hull_meV_per_atom": 0, "magnetic_order": "antiferromagnetic"}, "run_times": {"this_property": ["Our DFT code, r²SCAN+U single point with Bader charges (32 atoms, 96 k-points, spin-polarised): 3.0 min on 16 vCPUs (AMD EPYC)."]}}